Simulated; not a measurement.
{"formula": "AgRhSe2", "space_group": "C2/m", "property": "relaxed structure and formation energy", "method": {"name": "r²SCAN", "program": "dft", "known_error": "On compounds other than oxides and halides in our tests, it missed measured formation enthalpies by 0.06 eV per atom and volumes by 1.6% on average. Its competing phases and elements may have used any of our builds. Put on one zero, their energies agreed within 0.13 meV per atom in nine of ten, but about one magnetic run in fifty ended in another state."}, "notes": ["A learned potential took the relaxation's first steps, and DFT finished it. No distortion of lower symmetry was looked for, except any that an order of spins or orbitals brings, so the crystal may be unstable against one.", "The hull is built from a list of measured and predicted phases of these elements, in the same method. Most of those were relaxed by a learned potential and then loosely by DFT, which in a few left the potential's cell as it was.", "In our tests the cohesive energies of 22 transition metals missed by 0.4 eV per atom on average, and a compound carries its elements' errors in proportion.", "A label such as Se1 counts that element's sites, in the structure's order.", "The formation energy is relative to fcc Ag, fcc Rh and trigonal Se.", "Our list of phases has no other structure of this formula, so none was compared.", "r²SCAN puts Cu's and Ag's filled d levels too high, so such a compound's gap is typically 0.6 to 1.1 eV too narrow, and can close."], "caution": "Some of these results are doubtful; see the notes after them.", "values": {"formation_energy_eV_per_atom": -0.351, "energy_above_hull_meV_per_atom": 37, "cohesive_energy_eV_per_atom": 3.69, "band_gap_eV": 0.29, "gap_is_direct": false, "least_direct_gap_eV": 0.49, "density_g_per_cm3": 7.37, "volume_Å3_per_atom": 20.78, "magnetic_order": "none", "dimensions_of_bonding": 3, "is_polar": false, "nearest_neighbours_Å": {"Rh–Se": 2.48, "Ag–Se": 2.54}, "neighbours": {"Ag": "4 Se (1 at 2.54, 2 at 2.70 and 1 at 3.39 Å), 1 Ag at 3.10 Å and 1 Rh at 3.20 Å [AgSe₄, with angles of 77, 87, 110 and 136°; 2 more Se at 3.92 Å]", "Rh": "6 Se (3 at 2.48, 1 at 2.51 and 2 at 2.54 Å) [RhSe₆ octahedron, angles 83 to 99°]", "Se1": "3 Rh (2 at 2.48 and 1 at 2.51 Å) and 2 Ag at 2.54 and 3.39 Å", "Se2": "3 Rh (1 at 2.48 and 2 at 2.54 Å) and 2 Ag at 2.70 Å"}, "shortest_distances_of_other_pairs_Å": {"Rh–Rh": 3.72}, "lowest_mixture_of_other_formulas": [{"formula": "RhSe2", "space_group": "Pnma", "share_of_atoms": 0.75, "formation_energy_eV_per_atom": -0.517, "structure_is_from": "the Materials Project"}, {"formula": "Ag", "share_of_atoms": 0.25}], "energy_above_that_mixture_meV_per_atom": 37}, "structure": {"cell": {"a": 13.888, "b": 3.734, "c": 6.476, "beta": 98.09}, "sites": [["Ag", "4i", 0.0191, 0, 0.2702], ["Rh", "4i", 0.2478, 0, 0.2482], ["Se", "4i", 0.16, 0, 0.8828], ["Se", "4i", 0.3451, 0, 0.6007]], "relaxed_in": "r²SCAN", "before_relaxation": {"source": "a calculated one from the Alexandria database", "space_group": "C2/m", "cell": {"a": 13.834, "b": 3.795, "c": 6.558, "beta": 98.13}, "sites": [["Ag", "4i", 0.0202, 0, 0.2703], ["Rh", "4i", 0.2468, 0, 0.2479], ["Se", "4i", 0.1612, 0, 0.8817], ["Se", "4i", 0.3445, 0, 0.5988]]}}, "notes_on_the_results": {"notes": ["With a gap as narrow as this crystal's, r²SCAN can put the wrong valley lowest, as it does in Ge.", "Through its 4 Se, Ag shares a face with 1 Rh, an edge with 1 Ag, and corners with 2 Ag (Ag–Se–Ag 87°) and 9 Rh. Through its 6 Se, Rh shares a face with 1 Ag, edges with 6 Rh, and corners with 9 Ag.", "No moments survive from a start with parallel spins.", "The band gap is indirect, from a point near k = (0.01, 0, −0.26) to a point near k = (0.39, 0, −0.41). At their nearest, the two edges' k-points lie 0.21 Å⁻¹ apart. The least direct gap lies at a point near k = (0.3, 0, −0.38). Here k is in the reciprocal axes of the conventional cell."]}, "run_times": {"relaxation_and_ground_state": ["The learned potential PET-MAD, first guess at the structure, which DFT may not use (8 atoms): 8 s on 4 vCPUs (AMD EPYC).", "r²SCAN single point, 5 runs (8 atoms): from 8 s (80 k-points, light settings) to 22 s (240 k-points) on 4 vCPUs (Intel Xeon), summing to 81 s.", "r²SCAN relaxation (8 atoms, 135 k-points, 6 steps): 13 s on 16 vCPUs (Intel Xeon).", "r²SCAN single point with band energies (8 atoms, 162 k-points, bands at 227 k-points): 13 s on 16 vCPUs (Intel Xeon).", "r²SCAN single point with band energies, 2 runs (8 atoms, 162 k-points): 20 s (bands at 30 k-points) and 30 s (bands at 75 k-points) on 4 vCPUs (Intel Xeon).", "Together these used 16 vCPU-minutes."]}}